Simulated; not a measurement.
{"formula": "Ba2HgS5", "space_group": "Pnma", "property": "relaxed structure and ground state", "method": {"name": "rev-vdW-DF2", "program": "VASP 6.6.1", "in_general": "The crystal is relaxed with density functional theory in VASP, a plane-wave PAW code, using rev-vdW-DF2, a nonlocal van der Waals functional, with spin. DFT starts from a learned potential's guess (PET-MAD or PET-OMat) where that lies near the starting structure, and from the starting structure too where the guess goes far. A few collinear magnetic orders are tried wherever a moment survives, and the relaxation keeps the starting symmetry unless such an order lowers it. All this is at 0 K, for perfectly ordered crystals, without zero-point energy, spin–orbit coupling or a Hubbard U. VASP gives the energies, forces and stresses, and our own optimiser moves the atoms and the cell, with the stress corrected for the finite cutoff."}, "values": {"volume_Å3_per_atom": 27.33, "density_g_per_cm3": 4.83, "formation_energy_eV_per_atom": -1.252, "band_gap_eV": 1.57, "least_direct_gap_eV": 1.57, "magnetic_order": "none"}, "structure": {"cell": {"a": 12.183, "b": 8.609, "c": 8.339}, "sites": [["Ba", "8d", 0.188, 0.0066, 0.1438], ["Hg", "4c", 0.4915, 0.25, 0.9847], ["S", "4c", 0.1788, 0.25, 0.4436], ["S", "4c", 0.3038, 0.25, 0.9098], ["S", "4c", 0.4734, 0.25, 0.433], ["S", "8d", 0.068, 0.5481, 0.8039]], "relaxed_in": "rev-vdW-DF2", "starting_structure": "a measured one from the Crystallography Open Database", "before_relaxation": {"space_group": "Pnma", "cell": {"a": 12.19, "b": 8.677, "c": 8.371}, "sites": [["Ba", "8d", 0.1895, 0.0067, 0.1435], ["Hg", "4c", 0.491, 0.25, 0.9878], ["S", "4c", 0.177, 0.25, 0.4436], ["S", "4c", 0.3062, 0.25, 0.9091], ["S", "4c", 0.4736, 0.25, 0.4327], ["S", "8d", 0.0674, 0.5513, 0.8046]]}}, "measured": ["Measured at an unlisted temperature: a = 12.190 Å, b = 8.677 Å and c = 8.371 Å (Islam et al., Inorganic Chemistry, 2014; COD 4338118). The relaxed volume is 1.2% smaller. In the measured cell, the relaxed fractional coordinates put every atom within 0.03 Å of its measured place."], "notes_on_the_results": {"notes": ["Relaxed Ba₂HgS₅: space group Pnma, 32 atoms in the primitive cell, 27.33 Å³ per atom, 4.83 g/cm³", "Neighbours: Ba has 9 S at 3.13 to 3.44 Å. Hg has 4 S (1 at 2.36, 1 at 2.37 and 2 at 3.26 Å, the nearest two 179° apart) [HgS₄, with angles of 64, 90 and 179°; 3 more S at 3.64 to 3.74 Å]. S1 has 1 Hg at 2.36 Å and 4 Ba (2 at 3.21 and 2 at 3.26 Å). S2 has 1 Hg at 2.37 Å and 4 Ba (2 at 3.13 and 2 at 3.19 Å). S3 has 2 S at 2.11 Å (111° apart) and 4 Ba (2 at 3.41 and 2 at 3.44 Å). S4 has 1 S at 2.11 Å, 3 Ba (1 at 3.17, 1 at 3.22 and 1 at 3.28 Å) and 1 Hg at 3.26 Å.", "Formation energy: −1.252 eV per atom, from bcc Ba (space group Im-3m), β-Hg (space group I4/mmm; rev-vdW-DF2 puts this form 18 meV per atom lower than α-Hg) and orthorhombic S₈ (space group Fddd).", "Magnetism: no moments survive from a start with parallel spins.", "Band gap (rev-vdW-DF2): 1.57 eV, direct, at a point near k = (0, 0, 0.42). Here k is in the reciprocal axes of the conventional cell."]}, "run_times": {"this_calculation": ["The learned potential PET-MAD, first guess at the structure, which DFT may not use (32 atoms): 11 s on 4 vCPUs (AMD EPYC).", "VASP, rev-vdW-DF2 single point, 2 runs (32 atoms): 4.6 min (24 k-points) and 4.8 min (8 k-points, spin-polarised, light settings) on 32 vCPUs (AMD EPYC).", "The learned potential PET-OMat, finite-difference Hessian to precondition DFT's relaxation (32 atoms): 12 s on 4 vCPUs (AMD EPYC).", "VASP, rev-vdW-DF2 relaxation (32 atoms, 8 k-points, 4 steps): 6.8 min on 32 vCPUs (AMD EPYC).", "VASP, rev-vdW-DF2 single point with band energies (32 atoms, 18 k-points, bands at 59 k-points): 19 min on 32 vCPUs (AMD EPYC).", "Together these used 19 vCPU-hours."]}}